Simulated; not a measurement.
{"material": "amorphous SiO₂/largely crystalline HfO₂ with an oxide layer of 50% Mo and 50% Ti", "family": "dipole layers between amorphous silica and largely crystalline hafnia", "design": {"dopant": "Mo", "codopant": "Ti", "share": 50}, "added_cations_1e14_per_cm2": {"Mo": 3.63, "Ti": 3.63}, "method": "Learned potentials made this structure. NEP89 quenched the two films, and PET-MAD relaxed them, and then, with every mass set to 25 u, melted the middle of the stack at 5000 K, held it at 3200 K for 4.5 ps, cooled it to 1400 K in 9 ps and then to 100 K, and relaxed it. r²SCAN at 500 eV (PAW, Γ point, dipole correction) then relaxed it for up to 12 steps, towards 0.12 eV/Å. Atoms tagged 0 stayed where the potentials put them, and those tagged 2 moved as one body. The undoped stacks' and crystalline oxides' values were calculated beforehand in the DFT code, with the same PAW files. A threshold shift is the vacuum step of a blank, which is the same stack with a layer of HfO₂, less this stack's.", "check_against_measurements": "This method missed its check: for six elements, differences between mean shifts were 0.32 V off, where 0.25 was allowed and predicting no change gives 0.44. That supports a large change's direction, and not its size. The other quantities are unchecked. No measured shift was compared for Mo. Measured with Ti alone, in other stacks: about +0.25 V for 1 nm of its oxide (Maeng et al., Applied Physics Letters 96, 082905, 2010).", "limits": "There is no silicon channel, gate metal or fixed charge, and the layer was put at the interface by hand. The potentials have no explicit long-range electrostatics. PET-MAD's energies favour large dipoles more than r²SCAN's do, so it probably exaggerates differences between layers. The slab's free faces can set its gap. The melt's height is fixed by an assumed volume for each oxide, which the added thickness mostly repeats.", "note": "This is one small glass. Its step scatters from glass to glass by 0.6 to 1.2 V, depending on the layer, so only the mean of many is a prediction. A state's shares are as the DFT code divides it among the atoms, and another division would give other shares.", "zero_of_the_shifts": "The blank only adds HfO₂ to HfO₂, which should shift nothing, yet its vacuum step lies 0.26 ± 0.05 V from that of the stack with no layer, for an unknown cause. So the zero of these shifts is unsure by about that much, and those from the blank were mostly more negative than the measured ones.", "threshold_shift_of_all_cells_V": {"mean": -0.268, "standard_error": 0.067, "cells": 127, "mean_from_the_stack_with_no_layer": -0.002}, "r2SCAN": {"vacuum_step_hafnia_less_silica_eV": -1.288, "slab_gap_eV": 2.338, "highest_filled_state_shares": {"Si": 0.0, "O": 0.95, "Hf": 0.04, "Ti": 0.0, "Mo": 0.0}, "lowest_empty_state_shares": {"Si": 0.0, "O": 0.38, "Hf": 0.04, "Ti": 0.0, "Mo": 0.57}, "threshold_shift_V": -0.085, "largest_force_left_eV_per_angstrom": 0.087, "dopants": {"Mo": {"effective_coordination_number": 4.29, "oxygen_bond_angstrom": 1.809, "share_of_its_oxygens_on_Si": 0.16, "share_of_its_oxygens_on_Hf": 0.63}, "Ti": {"effective_coordination_number": 3.93, "oxygen_bond_angstrom": 1.824, "share_of_its_oxygens_on_Si": 0.33, "share_of_its_oxygens_on_Hf": 0.53}}, "Si_O_Si_bridges": 44, "oxygens_on_one_Si": 8, "O_O_bonds": 0}, "structure_from_the_learned_potentials": {"cell_angstrom": [10.5, 10.5, 30.0], "elements": "Si Si Si O Si O Si O O O O Si Si Si Si O O Si O Si Si O O Si O Si O O Si O O Si O Si O Si Si O Si Si Si O O O O O O O O Si O O O O Si O O O O O O O O O O O O O O O O O O Hf Hf O O O O O O O O O Hf O O O O O O O O Hf O O O Hf O Hf O O Hf O Hf Hf Hf O O O Hf O O Hf Hf O O Hf O O Hf Hf O O O Hf Hf O O Hf Hf O Hf O O O O Hf Hf O O Hf O O O O O Ti O Mo O O O O Mo O O Ti O Ti O O O O O Mo O O Ti O Mo O", "tags": "1011110001110111010111011010011010000100011100000101010010010000010101112111121121112221222121112212112211222222221122221121211112112121121212211111111111111111111111111111", "positions_angstrom": [[3.126, 5.443, 11.187], [4.583, 10.281, 6.222], [5.855, 5.775, 11.129], [0.418, 0.893, 11.317], [5.108, 7.312, 14.966], [8.425, 4.175, 10.179], [7.96, 3.932, 8.608], [3.571, 0.845, 5.464], [2.392, 4.998, 7.726], [2.654, 1.445, 12.519], [5.907, 6.749, 9.826], [8.6, 5.423, 11.225], [2.43, 1.911, 5.981], [3.73, 0.832, 11.516], [4.728, 3.138, 10.484], [3.116, 0.695, 10.015], [4.439, 0.126, 7.825], [1.07, 1.636, 12.594], [9.932, 1.533, 7.481], [0.65, 4.774, 12.912], [9.672, 10.421, 10.969], [4.473, 5.978, 11.952], [4.771, 2.489, 9.003], [4.94, 9.882, 13.615], [5.853, 4.233, 10.622], [3.667, 1.329, 8.627], [3.125, 6.302, 9.824], [2.744, 3.464, 5.553], [8.448, 7.494, 6.779], [5.432, 8.374, 13.806], [4.274, 9.957, 12.144], [3.612, 7.319, 6.51], [3.736, 6.517, 14.686], [7.721, 10.218, 6.041], [0.664, 5.128, 5.861], [2.115, 6.365, 8.558], [6.062, 6.389, 8.248], [8.416, 2.109, 13.393], [2.249, 4.91, 6.102], [8.604, 1.15, 8.334], [9.87, 1.815, 5.877], [3.302, 3.862, 10.808], [10.201, 9.032, 10.285], [8.914, 6.781, 10.422], [9.361, 3.34, 5.54], [0.924, 1.578, 5.412], [7.606, 2.42, 8.15], [9.434, 7.773, 8.057], [8.337, 8.736, 5.739], [9.967, 7.598, 9.545], [4.711, 6.505, 7.388], [4.958, 1.888, 11.48], [7.852, 10.403, 7.654], [8.831, 10.171, 12.354], [9.651, 4.77, 6.283], [9.295, 4.494, 7.856], [0.733, 6.621, 9.339], [6.132, 10.405, 5.696], [3.072, 6.178, 5.453], [10.115, 1.655, 16.74], [4.128, 8.732, 5.923], [7.008, 7.414, 7.473], [8.808, 6.131, 5.949], [6.715, 4.896, 8.238], [2.352, 7.602, 7.519], [7.621, 8.94, 17.164], [8.712, 0.802, 5.298], [1.801, 5.588, 12.073], [2.51, 1.845, 7.608], [8.827, 0.769, 9.873], [7.209, 5.816, 11.997], [9.694, 5.178, 12.365], [8.612, 1.642, 24.629], [2.958, 7.173, 20.514], [8.018, 10.451, 20.462], [1.356, 8.173, 13.917], [4.388, 8.652, 21.12], [8.582, 3.393, 22.675], [9.804, 1.154, 20.946], [0.96, 9.84, 16.294], [0.928, 8.628, 24.702], [2.133, 4.179, 17.853], [9.809, 5.34, 21.06], [2.369, 5.178, 20.676], [4.736, 5.131, 23.159], [8.616, 8.635, 24.638], [8.579, 10.382, 22.683], [4.468, 3.86, 19.562], [5.856, 3.384, 22.862], [3.366, 1.635, 24.641], [8.585, 6.893, 22.673], [4.528, 1.724, 21.032], [0.612, 6.887, 22.873], [2.811, 3.113, 20.616], [1.965, 1.126, 21.107], [9.92, 3.802, 18.074], [3.368, 8.626, 24.629], [7.326, 6.884, 24.255], [7.045, 1.5, 20.973], [9.992, 5.139, 23.16], [9.224, 6.304, 18.934], [5.143, 8.017, 16.413], [7.321, 3.388, 24.255], [3.333, 6.864, 22.681], [1.075, 2.407, 17.932], [3.972, 10.398, 20.097], [9.992, 8.634, 23.172], [3.327, 10.388, 22.684], [3.328, 3.375, 22.675], [3.366, 5.122, 24.635], [9.993, 1.636, 23.167], [0.925, 1.637, 24.697], [0.923, 5.136, 24.693], [7.324, 10.386, 24.263], [6.237, 3.233, 20.449], [6.842, 6.872, 18.493], [0.604, 3.386, 22.876], [2.077, 10.382, 24.272], [6.177, 8.632, 24.687], [0.606, 10.384, 22.889], [0.491, 5.109, 19.451], [8.029, 6.507, 20.648], [6.171, 5.135, 24.684], [0.934, 3.133, 19.908], [8.613, 5.143, 24.626], [1.595, 8.622, 17.959], [9.328, 10.287, 16.966], [3.961, 10.372, 14.791], [2.997, 1.823, 18.932], [2.076, 6.878, 24.266], [3.93, 3.277, 17.686], [7.626, 8.468, 20.552], [4.736, 1.636, 23.165], [5.0, 1.627, 16.976], [6.174, 1.641, 24.688], [1.357, 6.992, 19.219], [5.067, 4.507, 16.514], [4.744, 8.63, 23.162], [8.41, 2.666, 17.442], [5.851, 10.385, 22.878], [5.669, 3.527, 13.938], [2.076, 3.382, 24.264], [5.858, 6.88, 22.864], [9.978, 8.524, 17.864], [4.127, 7.278, 18.915], [0.904, 5.251, 14.434], [7.78, 3.773, 15.828], [3.674, 0.596, 16.477], [8.413, 0.718, 18.555], [0.687, 0.023, 20.554], [1.805, 7.241, 16.557], [6.351, 6.236, 14.779], [8.729, 6.51, 16.147], [10.189, 9.044, 20.986], [6.26, 4.462, 15.202], [6.658, 5.13, 20.975], [9.246, 9.619, 14.897], [0.559, 9.663, 14.563], [7.907, 0.975, 15.756], [5.509, 8.202, 18.206], [2.513, 2.011, 16.44], [6.316, 0.299, 13.585], [0.633, 0.266, 18.741], [7.032, 3.258, 18.686], [0.759, 3.193, 12.702], [8.077, 0.575, 13.954], [2.193, 9.176, 20.081], [5.62, 9.846, 19.104], [1.937, 6.716, 14.88], [3.294, 9.834, 17.834], [8.461, 7.356, 17.57], [0.589, 0.844, 13.912]]}, "structure_after_r2SCAN": {"cell_angstrom": [10.5, 10.5, 30.0], "elements": "Si Si Si O Si O Si O O O O Si Si Si Si O O Si O Si Si O O Si O Si O O Si O O Si O Si O Si Si O Si Si Si O O O O O O O O Si O O O O Si O O O O O O O O O O O O O O O O O O Hf Hf O O O O O O O O O Hf O O O O O O O O Hf O O O Hf O Hf O O Hf O Hf Hf Hf O O O Hf O O Hf Hf O O Hf O O Hf Hf O O O Hf Hf O O Hf Hf O Hf O O O O Hf Hf O O Hf O O O O O Ti O Mo O O O O Mo O O Ti O Ti O O O O O Mo O O Ti O Mo O", "tags": "1011110001110111010111011010011010000100011100000101010010010000010101112111121121112221222121112212112211222222221122221121211112112121121212211111111111111111111111111111", "positions_angstrom": [[3.11, 5.355, 11.196], [4.583, 10.281, 6.222], [5.838, 5.736, 11.134], [0.413, 0.711, 11.422], [4.998, 7.055, 14.992], [8.404, 4.12, 10.181], [7.96, 3.932, 8.608], [3.571, 0.845, 5.464], [2.392, 4.998, 7.726], [2.699, 1.406, 12.5], [5.885, 6.716, 9.832], [8.576, 5.367, 11.223], [2.43, 1.911, 5.981], [3.762, 0.739, 11.514], [4.754, 3.068, 10.511], [3.139, 0.656, 10.01], [4.439, 0.126, 7.825], [1.111, 1.471, 12.659], [9.932, 1.533, 7.481], [0.608, 4.594, 12.89], [9.615, 10.355, 10.992], [4.45, 5.922, 11.95], [4.771, 2.489, 9.003], [4.844, 9.638, 13.647], [5.857, 4.187, 10.65], [3.667, 1.329, 8.627], [3.094, 6.237, 9.845], [2.744, 3.464, 5.553], [8.448, 7.494, 6.779], [5.371, 8.125, 13.84], [4.207, 9.825, 12.164], [3.612, 7.319, 6.51], [3.655, 6.246, 14.621], [7.721, 10.218, 6.041], [0.664, 5.128, 5.861], [2.115, 6.365, 8.558], [6.062, 6.389, 8.248], [8.37, 1.882, 13.696], [2.249, 4.91, 6.102], [8.604, 1.15, 8.334], [9.87, 1.815, 5.877], [3.323, 3.779, 10.838], [10.143, 8.971, 10.312], [8.9, 6.703, 10.396], [9.361, 3.34, 5.54], [0.924, 1.578, 5.412], [7.606, 2.42, 8.15], [9.434, 7.773, 8.057], [8.337, 8.736, 5.739], [9.944, 7.556, 9.546], [4.711, 6.505, 7.388], [5.007, 1.776, 11.454], [7.852, 10.403, 7.654], [8.697, 10.105, 12.326], [9.651, 4.77, 6.283], [9.295, 4.494, 7.856], [0.73, 6.614, 9.332], [6.132, 10.405, 5.696], [3.072, 6.178, 5.453], [9.899, 1.087, 16.802], [4.128, 8.732, 5.923], [7.008, 7.414, 7.473], [8.808, 6.131, 5.949], [6.715, 4.896, 8.238], [2.352, 7.602, 7.519], [7.574, 8.335, 16.909], [8.712, 0.802, 5.298], [1.778, 5.423, 12.092], [2.51, 1.845, 7.608], [8.861, 0.759, 9.871], [7.196, 5.791, 11.998], [9.677, 5.063, 12.338], [8.344, 0.977, 24.686], [2.72, 6.531, 20.548], [7.683, 9.808, 20.435], [1.311, 7.953, 13.955], [4.146, 7.99, 21.168], [8.314, 2.728, 22.732], [9.498, 0.461, 20.964], [0.865, 9.381, 16.389], [0.659, 7.963, 24.76], [1.865, 3.611, 17.985], [9.585, 4.707, 21.105], [2.116, 4.558, 20.73], [4.468, 4.465, 23.216], [8.347, 7.969, 24.696], [8.311, 9.716, 22.74], [4.221, 3.243, 19.671], [5.588, 2.718, 22.92], [3.098, 0.969, 24.698], [8.317, 6.227, 22.731], [4.255, 1.067, 21.09], [0.344, 6.221, 22.931], [2.513, 2.483, 20.698], [1.655, 0.526, 21.237], [9.659, 3.196, 18.13], [3.099, 7.96, 24.686], [7.058, 6.218, 24.312], [6.766, 0.848, 21.038], [9.724, 4.473, 23.218], [8.976, 5.718, 18.948], [4.899, 7.762, 16.44], [7.052, 2.723, 24.312], [3.065, 6.198, 22.738], [0.827, 1.806, 18.025], [3.747, 9.766, 20.161], [9.724, 7.968, 23.229], [3.058, 9.722, 22.742], [3.059, 2.709, 22.732], [3.097, 4.456, 24.692], [9.724, 0.97, 23.224], [0.657, 0.971, 24.755], [0.654, 4.471, 24.75], [7.055, 9.72, 24.32], [5.991, 2.598, 20.52], [6.576, 6.332, 18.25], [0.336, 2.72, 22.934], [1.809, 9.716, 24.33], [5.908, 7.966, 24.744], [0.337, 9.718, 22.946], [0.244, 4.502, 19.458], [7.85, 5.86, 20.701], [5.903, 4.469, 24.742], [0.637, 2.524, 19.989], [8.344, 4.477, 24.683], [1.408, 8.069, 18.049], [9.163, 9.706, 16.994], [3.816, 10.016, 14.833], [2.719, 1.25, 19.022], [1.807, 6.212, 24.323], [3.678, 2.744, 17.78], [7.423, 7.785, 20.531], [4.467, 0.97, 23.222], [4.791, 1.092, 17.141], [5.905, 0.976, 24.745], [1.139, 6.392, 19.244], [4.643, 3.973, 16.446], [4.475, 7.964, 23.22], [8.141, 2.071, 17.459], [5.583, 9.719, 22.936], [5.551, 3.336, 13.868], [1.808, 2.716, 24.321], [5.59, 6.215, 22.922], [9.819, 7.934, 17.867], [3.877, 6.682, 18.923], [0.824, 5.019, 14.431], [7.41, 3.33, 15.992], [3.497, 0.053, 16.601], [8.174, 0.07, 18.576], [0.419, -0.616, 20.644], [1.757, 6.798, 16.592], [6.209, 5.932, 15.002], [8.73, 5.87, 16.159], [9.983, 8.362, 21.06], [5.984, 4.122, 15.288], [6.461, 4.499, 20.992], [9.243, 9.42, 14.817], [0.588, 9.457, 14.626], [7.685, 0.505, 15.864], [5.242, 7.645, 18.248], [2.33, 1.459, 16.564], [6.189, 0.086, 13.639], [0.41, -0.357, 18.824], [6.796, 2.602, 18.764], [0.681, 3.007, 12.717], [7.971, 0.299, 14.027], [1.96, 8.564, 20.167], [5.49, 9.239, 19.252], [1.865, 6.454, 14.872], [3.155, 9.282, 18.007], [8.293, 6.758, 17.511], [0.768, 0.642, 13.999]]}, "run_times": ["melt and quench of 2 cells with the learned potential PET-MAD, 64 runs (172 atoms): 2,129 to 6,232 s each on 4 vCPUs (AMD EPYC, Intel Xeon).", "r²SCAN relaxation, 128 runs (172 atoms): 163 to 1,168 s each on 16 vCPUs (AMD EPYC, Intel Xeon).", "HSE06 single point, 4 runs (172 atoms): 788 to 1,011 s each on 16 vCPUs (AMD EPYC)."]}